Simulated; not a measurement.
{"formula": "Zr6MnAu2", "space_group": "P-62m", "property": "plasma frequency and Fermi velocity", "method": {"name": "r²SCAN", "program": "The DFT code and BoltzTraP2 26.3.1", "known_error": "In our tests on 28 metals, its plasma frequencies missed the measured ones by 13% in the median and were mostly too high, most of all in the magnets Fe and FeSn, at 1.7 and 2.6 times the measured."}, "notes": ["BoltzTraP2 interpolated the bands from 120 irreducible k-points. The sums over the Fermi surface are at 300 K, without spin–orbit coupling. The plasma frequency is Drude's, unscreened. All electrons are taken to have one mean free path λ, which isn't calculated. Correlations that make electrons heavier are left out.", "These are the figures of the magnetic order that is given, and can change much with that order.", "The remaining notes are on the crystal's structure and ground state.", "r²SCAN can give a metal moments that are too large, or that the real one lacks, and can choose the wrong order."], "caution": "The crystal's structure or ground state is in some doubt; see the notes after the results.", "structure": {"cell": {"a": 7.83, "c": 3.475}, "sites": [["Zr", "3f", 0.4, 0, 0], ["Zr", "3g", 0.7543, 0, 0.5], ["Mn", "1a", 0, 0, 0], ["Au", "2d", "1/3", "2/3", 0.5]], "relaxed_in": "r²SCAN", "starting_structure": "a calculated one from the Alexandria database"}, "values": {"plasma_frequency_eV": 2.98, "rms_fermi_velocity_1e5_m_per_s": 2.75, "resistivity_times_mean_free_path_1e-16_ohm_m2": 16.3, "lowest_plasma_frequency_eV": 2.21, "highest_plasma_frequency_eV": 4.12, "resistivity_times_mean_free_path_along_best_axis_1e-16_ohm_m2": 8.83, "resistivity_times_mean_free_path_along_worst_axis_1e-16_ohm_m2": 28.1, "spin_polarisation_of_current_percent": -7}, "ground_state": {"method": "r²SCAN", "program": "dft", "energy_above_hull_meV_per_atom": 92, "magnetic_order": "ferrimagnetic", "kind_of_order_is_decided_in_this_method": false}, "notes_on_the_results": {"notes": ["The plasma frequency is 2.21 eV in the ab plane and 4.12 along c, with a root mean square of 2.98.", "The resistivity times λ is 28.1 × 10⁻¹⁶ Ω m² in the ab plane and 8.83 along c, with a harmonic mean of 16.3.", "The mean plasma frequency is 2.03 eV for the majority spin and 2.18 eV for the minority spin, which add in squares. In these sums the two spins have 0.48 and 0.44 states per eV and atom, with root-mean-square velocities of 2.60 and 2.92 × 10⁵ m/s. With one relaxation time, the current's spin polarisation is 7%, in favour of the minority spin.", "The remaining notes are on the crystal's structure and ground state.", "The magnetic order is undecided, since the lowest states are too close to rank with confidence."]}, "run_times": {"this_property": ["r²SCAN single point with band energies, 3 runs (9 atoms, 672 k-points, spin-polarised): from 26 s (bands at 120 k-points) to 50 s (bands at 320 k-points) on 16 vCPUs (AMD EPYC), summing to 1.7 min.", "BoltzTraP2, band interpolation and Boltzmann transport, 2 runs (9 atoms, 19 bands): 5 s (49 irreducible k-points) and 6 s (120 irreducible k-points) on 4 vCPUs (AMD EPYC).", "Together these used 28 vCPU-minutes."]}}